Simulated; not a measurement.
{"formula": "Ba6CuAu3", "space_group": "P2_1/m", "property": "Bader charges", "method": {"name": "r²SCAN, with Bader's analysis of the density", "program": "our DFT code", "known_error": "In our tests on over 100 crystals, our DFT code's and VASP's mean charges of an element differed by 0.01 e in the median, and by about 0.3 e at most, in perchlorates, where our DFT code's match a calculation with all the electrons."}, "notes": ["Sites are numbered by element in the order of the structure's list, and are given only where an element's atoms differ by 0.05 e or more.", "A Bader charge is not an oxidation state: in a salt it's usually smaller, and in an alloy it also counts how the atoms share the space.", "Our own script averages the atoms' charges, and gives any maximum of the density on a bond between two like atoms of a non-metal or metalloid to those atoms.", "Electrons between the atoms, as in an electride, count as an atom's unless the density has a maximum there.", "The values leave out spin–orbit coupling."], "values": {"mean_charges_e": {"Ba": 0.95, "Cu": -1.16, "Au": -1.51}, "charges_of_unlike_sites_e": {"Ba1": 0.89, "Ba2": 1.0, "Ba3": 1.09, "Ba4": 0.82, "Ba5": 0.98, "Ba6": 0.92, "Au1": -1.74, "Au2": -1.24, "Au3": -1.56}, "mean_basin_volumes_Å3": {"Ba": 40.4, "Cu": 39.0, "Au": 44.8}}, "structure": {"cell": {"a": 11.898, "b": 4.619, "c": 16.245, "beta": 111.45}, "sites": [["Ba", "2e", 0.0101, 0.25, 0.1122], ["Ba", "2e", 0.2566, 0.25, 0.8167], ["Ba", "2e", 0.3416, 0.25, 0.5989], ["Ba", "2e", 0.3447, 0.25, 0.3261], ["Ba", "2e", 0.625, 0.25, 0.9044], ["Ba", "2e", 0.9379, 0.25, 0.5903], ["Cu", "2e", 0.5873, 0.25, 0.2463], ["Au", "2e", 0.1788, 0.25, 0.9929], ["Au", "2e", 0.5874, 0.25, 0.5235], ["Au", "2e", 0.8306, 0.25, 0.3525]], "relaxed_in": "r²SCAN", "starting_structure": "a calculated one from the Alexandria database"}, "ground_state": {"method": "r²SCAN", "program": "our DFT code", "energy_above_hull_meV_per_atom": 63, "magnetic_order": "none"}, "run_times": {"this_property": ["Our DFT code, r²SCAN single point with Bader charges (20 atoms, 126 k-points): 67 s on 16 vCPUs (Intel Xeon)."]}}